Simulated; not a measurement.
{"material": "amorphous As₄₂Sb₁₇Se₂₉Te₁₂", "family": "selector and phase-change alloys", "design": {"base": "As", "second": "Sb", "second_percent": 17, "third": "Te", "third_percent": 12, "fourth": "Se", "fourth_percent": 29}, "nominal_atomic_percent": {"As": 42.0, "Sb": 17.0, "Se": 29.0, "Te": 12.0}, "method": "One cell of this glass, which learned potentials quenched from the melt and DFT then relaxed. One cell's values scatter about the glass's. The melts were cooled under a load, which was chosen to bring six trial glasses near their measured densities. So fast a quench leaves more disorder than a real glass has, and the composition may really crystallise or unmix. VASP then calculated the cells in r²SCAN+rVV10 at one k-point, without spin. A cell counts as relaxed if no force is over 0.15 eV/Å. A learned potential proposes how the ions follow a strain or a field, and directions in which it slides are pinned. That can leave one cell's modulus a fifth too high. The moduli are Voigt's averages, an upper bound. Neighbours are counted within 0.4 Å of the sum of their covalent radii but not across four-membered rings, and their means are over the atoms. The mean bond length averages each kind of bond's median. The formation energy is from the elements' crystals and molecules, whose runs had their own cutoff and k-meshes, with no correction. The electrons' responses are plain r²SCAN's. The spectrum is of independent electrons on a finer mesh, with the empty bands raised by HSE06's shift. Tauc's line is fitted where α is 100,000 to 400,000 per cm. The index is at 1550 nm, from that spectrum alone. The index leaves out the defects' absorption, below the Tauc gap or under 0.25 eV in r²SCAN. A nearly gapless cell's index can be a fifth from the others'.", "check_against_measurements": {"summary": "Against measurements on chalcogenide films and glasses, this method's mean error, and its root-mean-square error in a change, were: density 3% low and 4% (32 cases, and 1 with no value); Young's modulus 14% low and 20% (32 cases); index 7% high and 11% (18 cases); dielectric constant κ 4% high and 24% (8 cases, and 2 with no value); Tauc gap 22% low and 29% (27 cases). Over amorphous materials of all sorts, they were 1% high and 2% for 50 bond lengths, and 1% high and 13% for 53 coordination numbers. Between like materials the Tauc gap did no better than predicting no change. There were too few cases to judge dielectric constant κ. No formation energy or thermal conductivity was compared.", "properties": {"density": {"bar": "met", "least_change_taken_as_resolved": "10%"}, "Young's modulus": {"bar": "missed, with an error in a change of 20%, against a bar of 13% and 44% for predicting no change", "least_change_taken_as_resolved": "22%"}, "refractive index": {"bar": "missed, with an error in a change of 11%, against a bar of 3.5% and 22% for predicting no change", "least_change_taken_as_resolved": "13%"}, "mean bond length": {"bar": "missed, with an error in a change of 2.7% among films, against a bar of 2% and 22% for predicting no change", "least_change_taken_as_resolved": "4%"}, "mean coordination number": {"bar": "missed, with an error in a change of 13% (15% among films), against a bar of 10% and 69% for predicting no change", "least_change_taken_as_resolved": "17%"}}, "failed": {"Tauc gap, between like materials": "an error in a change of 29%, against a bar of 9% and 24% for predicting no change"}}, "atoms_in_the_cell": {"As": 43, "Sb": 17, "Se": 29, "Te": 12}, "density_g_per_cm3": 4.948, "youngs_modulus_gpa": 16.218, "mean_coordination": 2.614, "mean_bond_length_angstrom": 2.571, "formation_energy_ev_per_atom": 0.009, "refractive_index": 3.527, "tauc_gap_ev": 1.054, "bulk_modulus_gpa": 15.184, "shear_modulus_gpa": 6.134, "hse06_gap_between_levels_at_gamma_ev": 1.111, "failures": ["It gave no response to a field. The electrons didn't reach self-consistency."], "structure_from_the_learned_potential": {"cubic_cell_side_angstrom": 14.455, "positions_angstrom": {"As": [[6.23, 10.126, 9.808], [10.727, 1.944, 14.029], [2.389, 1.151, 11.82], [6.092, 12.252, 3.493], [2.084, 3.558, 11.178], [10.156, 10.869, 3.497], [14.146, 2.131, 2.279], [2.271, 8.585, 4.963], [0.964, 0.258, 9.953], [1.804, 12.385, 10.106], [4.41, 0.758, 10.423], [13.663, 3.531, 13.331], [0.155, 1.461, 14.417], [3.715, 6.382, 8.752], [5.588, 7.403, 7.545], [11.859, 0.0, 5.799], [7.939, 8.047, 2.471], [0.898, 4.145, 7.762], [4.427, 11.942, 12.758], [1.289, 10.587, 6.182], [6.037, 5.994, 5.562], [1.425, 4.592, 13.34], [2.182, 9.966, 2.872], [2.395, 2.667, 0.109], [11.34, 3.496, 6.137], [5.063, 4.315, 9.151], [7.469, 12.278, 9.655], [4.515, 4.88, 1.011], [4.475, 4.102, 11.568], [12.939, 1.773, 7.069], [8.654, 5.497, 8.008], [4.244, 12.743, 10.399], [3.983, 12.354, 4.813], [9.272, 6.57, 4.03], [1.963, 3.108, 2.522], [14.375, 8.985, 2.932], [8.042, 9.812, 4.318], [9.13, 0.331, 13.045], [4.857, 12.913, 7.033], [7.518, 5.233, 13.297], [5.631, 6.579, 14.096], [2.371, 5.852, 6.777], [6.859, 2.83, 13.662]], "Sb": [[13.395, 6.329, 9.762], [12.581, 12.308, 8.536], [12.266, 8.65, 6.847], [9.727, 10.885, 10.146], [10.928, 6.44, 13.622], [8.515, 5.171, 1.32], [2.877, 0.311, 4.112], [0.284, 7.808, 14.045], [7.14, 11.459, 7.057], [6.579, 0.52, 6.61], [12.253, 3.709, 10.578], [10.375, 8.95, 1.594], [6.086, 0.112, 2.108], [1.033, 11.784, 12.634], [7.268, 10.849, 0.191], [3.425, 6.465, 2.914], [11.517, 12.292, 13.421]], "Se": [[10.82, 14.001, 11.529], [13.152, 11.219, 11.704], [8.361, 13.339, 5.721], [8.998, 8.17, 5.844], [5.514, 9.885, 12.142], [10.22, 4.739, 11.806], [8.724, 2.504, 0.944], [6.409, 13.102, 13.518], [11.699, 0.44, 0.996], [2.896, 8.404, 1.173], [5.196, 10.758, 1.875], [9.653, 10.546, 12.779], [10.893, 10.87, 7.056], [13.659, 9.898, 0.826], [10.836, 14.263, 8.034], [11.268, 7.654, 9.114], [14.274, 13.268, 6.923], [7.914, 1.925, 11.707], [7.523, 4.234, 6.333], [11.464, 7.146, 3.166], [5.785, 1.525, 4.349], [8.228, 8.768, 9.881], [3.533, 14.443, 1.63], [7.089, 5.38, 9.875], [1.1, 5.362, 2.702], [13.435, 5.49, 7.252], [4.229, 6.427, 12.155], [12.656, 7.799, 12.339], [6.345, 4.343, 2.477]], "Te": [[0.151, 9.406, 8.266], [1.799, 9.122, 12.051], [10.056, 3.276, 8.485], [9.068, 12.502, 1.762], [0.621, 2.529, 5.71], [2.823, 1.14, 8.311], [4.657, 9.228, 5.862], [3.987, 4.305, 5.428], [10.007, 1.735, 4.748], [12.521, 4.858, 0.866], [13.654, 10.89, 4.605], [0.127, 14.187, 3.296]]}}, "structure_relaxed_by_dft": {"cubic_cell_side_angstrom": 14.516, "positions_angstrom": {"As": [[6.286, 10.242, 9.813], [10.731, 1.987, 13.986], [2.423, 1.034, 11.877], [6.109, 12.296, 3.538], [2.154, 3.485, 11.209], [10.036, 10.812, 3.434], [14.249, 2.184, 2.138], [2.209, 8.699, 5.137], [0.913, 0.155, 10.071], [1.811, 12.354, 10.237], [4.371, 0.72, 10.369], [13.71, 3.611, 13.285], [0.2, 1.529, 14.319], [3.667, 6.213, 8.917], [5.49, 7.343, 7.726], [11.701, 0.124, 5.797], [8.184, 7.806, 2.343], [0.778, 4.107, 7.666], [4.469, 11.979, 12.752], [1.232, 10.795, 6.219], [5.928, 6.036, 5.642], [1.449, 4.634, 13.302], [2.229, 10.033, 3.011], [2.463, 2.746, 0.032], [11.314, 3.646, 6.171], [5.144, 4.207, 9.294], [7.626, 12.341, 9.645], [4.655, 4.904, 1.129], [4.547, 3.968, 11.711], [12.927, 1.857, 7.017], [8.625, 5.638, 8.184], [4.262, 12.747, 10.381], [4.012, 12.356, 4.855], [9.475, 6.563, 4.101], [2.044, 3.145, 2.445], [14.464, 9.069, 3.038], [7.908, 9.662, 4.118], [9.179, 0.259, 13.129], [4.98, 13.008, 7.049], [7.631, 5.198, 13.486], [5.754, 6.61, 14.234], [2.409, 5.764, 6.851], [6.868, 2.795, 13.777]], "Sb": [[13.542, 6.481, 9.722], [12.533, 12.533, 8.556], [12.237, 8.828, 6.863], [9.834, 10.824, 10.171], [10.975, 6.571, 13.552], [8.601, 5.011, 1.439], [2.871, 0.246, 4.103], [0.294, 7.784, 14.202], [7.269, 11.544, 7.039], [6.671, 0.554, 6.53], [12.378, 3.858, 10.559], [10.567, 8.89, 1.571], [6.047, 0.052, 2.05], [1.098, 11.747, 12.799], [7.337, 10.913, 0.172], [3.477, 6.516, 2.967], [11.595, 12.258, 13.474]], "Se": [[10.792, 13.918, 11.567], [13.309, 11.427, 11.69], [8.427, 13.412, 5.623], [8.886, 8.217, 5.813], [5.588, 9.925, 12.143], [10.302, 4.843, 11.74], [8.725, 2.32, 0.935], [6.468, 13.138, 13.528], [11.903, 0.493, 0.779], [2.927, 8.431, 1.279], [5.341, 10.71, 1.908], [9.761, 10.47, 12.821], [10.857, 11.029, 7.081], [13.761, 9.929, 0.89], [10.738, 14.467, 8.058], [11.339, 7.728, 9.14], [14.251, 13.482, 6.953], [7.853, 1.808, 11.801], [7.539, 4.395, 6.46], [11.671, 7.261, 3.316], [5.743, 1.485, 4.304], [8.225, 8.793, 9.887], [3.477, 14.406, 1.609], [7.076, 5.408, 10.067], [1.17, 5.382, 2.636], [13.475, 5.624, 7.205], [4.304, 6.312, 12.337], [12.847, 7.85, 12.364], [6.416, 4.388, 2.685]], "Te": [[0.007, 9.694, 8.319], [1.866, 9.091, 12.225], [10.103, 3.4, 8.515], [9.107, 12.58, 1.739], [0.463, 2.59, 5.543], [2.697, 0.963, 8.31], [4.391, 9.365, 6.465], [4.057, 4.176, 5.606], [9.974, 1.909, 4.721], [12.58, 4.969, 0.754], [13.693, 11.064, 4.592], [0.058, 14.327, 3.208]]}}, "run_times": ["melt and quench on a learned NEP in LAMMPS, and an anneal on PET-MAD-S 1.6, 6 runs (99 to 101 atoms): 1,649 to 1,862 s each on 4 vCPUs (AMD EPYC).", "r²SCAN+rVV10 relaxation in VASP, 6 runs (99 to 101 atoms): 368 to 2,104 s each on 16 vCPUs (AMD EPYC, Intel Xeon).", "r²SCAN response to a field in VASP, 3 runs (99 to 101 atoms): 1,541 to 5,439 s each on 16 vCPUs (AMD EPYC, Intel Xeon).", "r²SCAN+rVV10 elastic constants in VASP, 6 runs (99 to 101 atoms): 744 to 1,152 s each on 16 vCPUs (AMD EPYC, Intel Xeon).", "HSE06 levels in VASP, 4 runs (99 to 101 atoms): 158 to 258 s each on 16 vCPUs (AMD EPYC, Intel Xeon).", "r²SCAN optical spectrum in VASP, 4 runs (99 to 101 atoms): 404 to 1,031 s each on 16 vCPUs (AMD EPYC, Intel Xeon).", "r²SCAN+rVV10 force constants in VASP (99 atoms): 457 s on 16 vCPUs (AMD EPYC).", "r²SCAN response to a field in VASP, with no result: 4,656 s on 16 vCPUs (Intel Xeon)."]}